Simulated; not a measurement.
{"formula": "Cr2GaC", "space_group": "P6_3/mmc", "property": "relaxed structure and ground state", "method": {"name": "optB86b-vdW", "program": "VASP 6.6.1", "in_general": "The crystal is relaxed with density functional theory in VASP, a plane-wave PAW code, using optB86b-vdW, a nonlocal van der Waals functional, with spin. DFT starts from a learned potential's guess (PET-MAD or PET-OMat) where that lies near the starting structure, and from the starting structure too where the guess goes far. A few collinear magnetic orders are tried wherever a moment survives, and the relaxation keeps the starting symmetry unless such an order lowers it. All this is at 0 K, for perfectly ordered crystals, without zero-point energy, spin–orbit coupling or a Hubbard U. VASP gives the energies, forces and stresses, and our own optimiser moves the atoms and the cell, with the stress corrected for the finite cutoff.", "caveats": ["This functional's exchange is a GGA's, which makes a magnetic insulator's gap far too narrow, or closes it. In our test rev-vdW-DF2 gave NiCl₂ 1.0 eV, where HSE06 gave 4.2."]}, "notes": ["This functional's exchange is a GGA's, which makes a magnetic insulator's gap far too narrow, or closes it. In our test rev-vdW-DF2 gave NiCl₂ 1.0 eV, where HSE06 gave 4.2."], "values": {"volume_Å3_per_atom": 11.01, "density_g_per_cm3": 7.0, "formation_energy_eV_per_atom": -0.173, "band_gap_eV": 0.0, "magnetic_order": "antiferromagnetic", "net_spin_moment_μB_per_formula_unit": 0.0, "largest_atomic_spin_moment_μB": 0.52}, "structure": {"cell": {"a": 2.862, "c": 12.424}, "sites": [["Cr", "4f", "1/3", "2/3", 0.5852], ["Ga", "2c", "1/3", "2/3", 0.25], ["C", "2a", 0, 0, 0]], "relaxed_in": "optB86b-vdW", "starting_structure": "a calculated one from the Materials Project", "before_relaxation": {"space_group": "P6_3/mmc", "cell": {"a": 2.843, "c": 12.421}, "sites": [["Cr", "4f", "1/3", "2/3", 0.5855], ["Ga", "2c", "1/3", "2/3", 0.25], ["C", "2a", 0, 0, 0]]}}, "notes_on_the_results": {"notes": ["Relaxed Cr₂GaC: space group P6_3/mmc, 8 atoms in the primitive cell, 11.01 Å³ per atom, 7.00 g/cm³", "Neighbours: Cr has 3 C at 1.96 Å, 3 Ga at 2.63 Å and 9 Cr (3 at 2.68 and 6 at 2.86 Å). Ga has 6 Cr at 2.63 Å and 6 Ga at 2.86 Å [anticuboctahedron]. C has 6 Cr at 1.96 Å [CCr₆ octahedron, angles 86 to 94°].", "Formation energy: −0.173 eV per atom, from antiferromagnetic bcc Cr (space group Im-3m), α-Ga (space group Cmce) and graphite (space group P6_3/mmc).", "Magnetism: undecided, since the lowest states are too close to rank with confidence. The results here are for one of them, which is antiferromagnetic, with no net moment. Spins are opposed in 2/3 of the Cr–Cr pairs at 2.68 Å and in 2/3 at 2.86 Å. The spins form alternating (110) layers, 1.4 Å apart. The moments within atomic spheres, whose radii are about 0.4 of each atom's shortest bond and so grow with it, are Cr ±0.52 μB. DFT often gives a metal weak moments that the real one lacks, so these may not be real.", "This is the lowest state found from 16 collinear starts. On the structure relaxed from parallel spins, rougher runs with fewer k-points give the states these energies in meV per Cr, by the share of Cr–Cr pairs that are opposed: this order (2/3 at 2.68 Å), −3.7; no moments, 0. With each relaxed and with the full k-points, this state lies 4.5 meV per Cr below the state without moments.", "Band gap (optB86b-vdW): none, so it is a metal. The density of states at the Fermi level, averaged over about 0.1 eV, is 0.72 per eV per atom."]}, "run_times": {"this_calculation": ["VASP, optB86b-vdW single point, 15 runs (8 atoms): from 26 s (363 k-points, light settings) to 3.7 min (363 k-points, spin-polarised, light settings) on 16 vCPUs, summing to 22 min.", "VASP, optB86b-vdW single point, 7 runs (16 atoms, spin-polarised): from 3.2 min (216 k-points, light settings) to 7.2 min (392 k-points) on 32 vCPUs, summing to 34 min.", "The learned potential PET-OMat, finite-difference Hessian to precondition DFT's relaxation, 9 runs: from 13 s (8 atoms) to 17 s (16 atoms) on 4 vCPUs (AMD EPYC), summing to 2.2 min.", "VASP, optB86b-vdW relaxation, 5 runs (8 atoms): from 93 s (300 k-points, 3 steps) to 6.7 min (300 k-points, spin-polarised, 6 steps) on 16 vCPUs, summing to 20 min.", "VASP, optB86b-vdW relaxation, 4 runs (16 atoms, spin-polarised): from 7.0 min (108 k-points, 3 steps) to 14 min (100 k-points, 6 steps) on 32 vCPUs, summing to 45 min.", "VASP, optB86b-vdW single point with band energies (16 atoms, 294 k-points, bands at 149 k-points, spin-polarised): 9.3 min on 32 vCPUs (AMD EPYC).", "Together these used 58 vCPU-hours."]}}